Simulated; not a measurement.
{"formula": "NiMo3S4", "space_group": "P-1", "property": "Bader charges", "method": {"name": "r²SCAN, with Bader's analysis of the density", "program": "our DFT code", "known_error": "In our tests on over 100 crystals, our DFT code's and VASP's mean charges of an element differed by 0.01 e in the median, and by about 0.3 e at most, in perchlorates, where our DFT code's match a calculation with all the electrons."}, "notes": ["A Bader charge is not an oxidation state: in a salt it's usually smaller, and in an alloy it also counts how the atoms share the space.", "Our own script averages the atoms' charges, and gives any maximum of the density on a bond between two like atoms of a non-metal or metalloid to those atoms.", "Electrons between the atoms, as in an electride, count as an atom's unless the density has a maximum there.", "The remaining notes are on the crystal's structure and ground state.", "Without a U, r²SCAN can turn an insulating sulfide or selenide with moments into a metal, as r²SCAN did GaV₄S₈ in our tests, though most such metals had no gap in HSE06 either.", "r²SCAN can give a metal moments that are too large, or that the real one lacks, and can choose the wrong order."], "structure": {"cell": {"a": 6.422, "b": 6.539, "c": 6.501, "alpha": 97.26, "beta": 97.45, "gamma": 92.62}, "sites": [["Ni", "2i", 0.1554, 0.4083, 0.4415], ["Mo", "2i", 0.2239, 0.0441, 0.908], ["Mo", "2i", 0.4076, 0.7203, 0.0354], ["Mo", "2i", 0.4592, 0.0982, 0.2836], ["S", "2i", 0.1413, 0.8812, 0.2168], ["S", "2i", 0.197, 0.6904, 0.6906], ["S", "2i", 0.2709, 0.3756, 0.1252], ["S", "2i", 0.3615, 0.2193, 0.6379]], "relaxed_in": "r²SCAN", "starting_structure": "a calculated one from the Alexandria database"}, "values": {"mean_charges_e": {"Ni": 0.6, "Mo": 0.99, "S": -0.89}, "mean_basin_volumes_Å3": {"Ni": 12.5, "Mo": 13.1, "S": 20.5}}, "ground_state": {"method": "r²SCAN", "program": "our DFT code", "energy_above_hull_meV_per_atom": 45, "magnetic_order": "antiferromagnetic"}, "run_times": {"this_property": ["Our DFT code, r²SCAN single point with Bader charges (32 atoms, 168 k-points, spin-polarised): 3.6 min on 16 vCPUs (Intel Xeon)."]}}